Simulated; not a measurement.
{"material": "amorphous As₂₁Se₇₉", "nominal_atomic_percent": {"As": 21.0, "Se": 79.0}, "how_its_cells_were_made": "A learned potential (a NEP) cooled 6 melts of about 100 atoms (starting temperature 1200 K) at 0.7 K/ps, under 0.3 GPa, and another, PET-MAD, annealed them. VASP, in r²SCAN+rVV10 without spin, then relaxed each glass's atoms and volume at 0 K. The melts were cooled under a load, which was chosen to bring six trial glasses near their measured densities. So fast a quench leaves more disorder than a real glass has, and the composition may really crystallise or unmix.", "cell": "Number 6 of 6. One cell's values scatter about the glass's.", "atoms_in_the_cell": {"As": 20, "Se": 77}, "structure": {"method": "A learned potential's quench, last relaxed in r²SCAN+rVV10 by our DFT code.", "cubic_cell_side_angstrom": 14.29, "positions_angstrom": {"As": [[0.55, 2.44, 7.58], [2.96, 7.26, 1.6], [12.54, 7.3, 8.35], [6.38, 2.62, 3.7], [7.66, 6.31, 7.97], [11.26, 11.33, 9.94], [0.82, 5.24, 9.26], [1.35, 1.88, 0.66], [11.92, 4.99, 11.25], [3.11, 3.67, 3.64], [2.15, 10.22, 3.17], [10.01, 4.2, 3.01], [8.31, 14.06, 2.26], [11.85, 11.78, 0.96], [2.08, 5.62, 12.82], [8.35, 0.98, 8.56], [5.41, 5.74, 5.35], [8.8, 12.71, 11.9], [13.1, 10.89, 4.32], [11.53, 1.97, 8.12]], "Se": [[11.04, 5.54, 9.07], [7.85, 5.83, 10.37], [3.15, 13.7, 7.09], [4.74, 2.84, 13.32], [3.35, 8.69, 7.63], [11.11, 2.05, 2.95], [14.15, 6.21, 13.69], [4.93, 14.02, 8.7], [10.81, 8.66, 7.31], [10.32, 9.18, 10.54], [9.11, 12.36, 9.53], [1.63, 10.18, 7.06], [2.17, 6.69, 10.6], [3.85, 0.17, 10.67], [10.22, 1.59, 13.45], [12.86, 7.11, 11.92], [10.9, 13.7, 12.83], [12.72, 14.14, 8.3], [12.12, 9.82, 2.38], [12.2, 7.31, 4.69], [12.13, 2.66, 4.98], [5.3, 9.91, 8.08], [8.47, 5.03, 13.81], [0.61, 12.1, 3.26], [9.93, 2.12, 9.94], [0.99, 8.73, 1.68], [2.51, 2.23, 12.81], [3.85, 12.44, 12.04], [2.64, 0.69, 2.06], [13.56, 6.31, 6.39], [2.44, 3.58, 8.54], [8.32, 3.58, 1.37], [8.36, 4.26, 6.85], [5.51, 9.4, 10.37], [11.24, 5.61, 1.5], [0.82, 13.22, 12.35], [1.25, 1.44, 5.5], [5.09, 4.12, 2.33], [1.83, 5.18, 1.46], [5.65, 5.54, 11.03], [7.62, 8.65, 4.82], [12.23, 10.47, 13.25], [9.82, 11.75, 5.15], [9.6, 11.09, 1.57], [11.93, 10.69, 7.71], [0.54, 0.58, 9.12], [1.34, 9.59, 12.15], [3.05, 5.74, 5.0], [8.95, 7.48, 3.25], [7.37, 0.4, 11.53], [3.5, 7.47, 13.54], [4.53, 13.66, 5.24], [1.15, 11.46, 8.95], [8.06, 13.15, 4.5], [9.94, 0.89, 6.71], [13.97, 0.46, 13.66], [3.62, 11.39, 1.64], [4.71, 11.24, 5.12], [8.33, 8.29, 1.12], [6.94, 6.68, 0.12], [6.85, 2.69, 7.69], [5.56, 11.04, 2.99], [13.93, 3.75, 10.76], [7.88, 1.32, 13.6], [5.29, 6.03, 7.79], [6.04, 0.56, 2.37], [7.75, 12.33, 0.66], [13.11, 6.02, 2.88], [9.88, 9.92, 12.73], [0.06, 3.15, 4.35], [11.81, 12.93, 4.56], [4.56, 2.45, 5.25], [5.44, 7.93, 4.36], [0.71, 11.25, 13.77], [14.22, 9.96, 10.32], [5.36, 3.17, 11.08], [5.89, 11.42, 11.49]]}}, "density": {"method": "The volume that VASP's r²SCAN+rVV10 gave after the learned potential's quench.", "known_error": "It was about 4% under the measured density in 32 chalcogenide glasses and films.", "g_per_cm3": 4.31}, "thermal_conductivity": {"method": "Calculated by the harmonic theory of Allen and Feldman, in r²SCAN+rVV10 without spin, by our plane-wave PAW DFT code. That relaxed the cell's atoms again at its volume, to 0.003 eV/Å, and found its force constants by perturbation theory, at 300 eV and Γ. They were interpolated to 4×4×4 wavevectors. The long-ranged forces of the Born charges are left out in this cell, where the filled and empty levels at that k-point, which may be a defect's, lie within 0.5 eV, and the levels there are smeared by 0.05 eV. A mode's diffusivity sums its couplings to the others by the heat flux, and we gave that sum's delta function a Gaussian's standard deviation of 0.36 meV, which is four spacings of the lower half of the modes. The modes have Bose–Einstein statistics, and the structure is frozen at every temperature. Anharmonicity, the long free paths of sound waves, any electrons' heat and a film's interfaces are left out.", "known_error": "It usually reads low, and it failed its check on changes. For about 35 chalcogenide glasses and films at room temperature, it gave a median of about 0.75 of the measured value, and 0.6 to 1.15 for eight in ten. Most bulk selenides read about 0.7, as did Ge₂Sb₂Te₅, the best-measured film, while one laboratory's films and two Te-rich glasses mostly read high. It followed the changes among bulk Ge–Ga–Se glasses, but among like tellurides it did worse than assuming none. Other temperatures are unchecked, and many such glasses soften or crystallise below 600 K.", "at_300_k_w_per_m_k": 0.133, "along_x_y_and_z_at_300_k_w_per_m_k": [0.129, 0.13, 0.14], "by_temperature_w_per_m_k": {"100 K": 0.122, "150 K": 0.128, "200 K": 0.131, "250 K": 0.132, "300 K": 0.133, "400 K": 0.134, "500 K": 0.134, "600 K": 0.134}}, "run_times": ["r²SCAN+rVV10 relaxation, perturbation theory and Allen–Feldman sums in our DFT code (97 atoms): 938 s on 16 vCPUs (AMD EPYC)."]}